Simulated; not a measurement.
{"formula": "Na2SiO2(OH)2·4H2O", "space_group": "P-1", "property": "Seebeck coefficient against doping and temperature", "of": {"carriers": "holes"}, "method": {"name": "Boltzmann equation at a constant relaxation time, on HSE06's bands with spin–orbit coupling, as our own script fitted them to its levels and r²SCAN's", "program": "The DFT code and BoltzTraP2 26.3.1", "known_error": "In our only tests with gaps over 1 eV in r²SCAN, on three oxides and TiCoSb, whose gaps reach 2.2 eV, it fell short of all 14 measured coefficients, typically by a third."}, "notes": ["BoltzTraP2 interpolated the bands from 139 k-points that symmetry leaves distinct, and misses further points near the edges by about 1 meV.", "Each mass is that of one parabolic band with as many holes and the same conductivity or Seebeck coefficient.", "The values without an axis are for grains of all orientations side by side. In so low a symmetry the axes are the conductivity's principal ones, which are found anew at each doping and temperature.", "While one sign of carrier conducts, the coefficient depends on how the relaxation time changes with energy, and not on its length. The second set of values has scattering in proportion to the density of states, which in doped crystals missed measurements by more, nearly always falling short, and sometimes had the wrong sign.", "Doping only moves the Fermi level in the static crystal's bands, which is crude at 10²¹ per cm³. Phonon drag and polarons are left out, and whether the crystal can be so doped or so heated isn't calculated.", "The remaining notes are on the crystal's structure and ground state.", "The gap in r²SCAN+rVV10 is typically 20 to 30% too narrow, by our tests."], "caution": "Some of these results are doubtful; see the notes after them.", "values": {"net_doping_per_cm3": [1e+18, 1e+19, 1e+20, 1e+21], "seebeck_coefficient_microvolt_per_K": {"300 K": [780, 581, 383, 182], "600 K": [820, 622, 423, 223], "900 K": [860, 662, 464, 266]}, "seebeck_coefficient_with_scattering_by_density_of_states_microvolt_per_K": {"300 K": [776, 578, 380, 186], "600 K": [859, 661, 463, 269], "900 K": [932, 734, 536, 342]}, "seebeck_coefficient_by_axis_microvolt_per_K": {"best conducting": {"300 K": [770, 572, 374, 173], "600 K": [804, 605, 407, 205], "900 K": [843, 645, 447, 256]}, "second": {"300 K": [789, 591, 392, 188], "600 K": [812, 614, 415, 213], "900 K": [865, 666, 469, 277]}, "third": {"300 K": [795, 597, 399, 203], "600 K": [880, 682, 484, 289], "900 K": [888, 690, 490, 273]}}, "conductivity_over_relaxation_time_1e18_per_ohm_m_s": {"300 K": [0.0011, 0.011, 0.1, 0.95], "600 K": [0.00067, 0.0067, 0.066, 0.62], "900 K": [0.00054, 0.0054, 0.054, 0.51]}, "conductivity_over_relaxation_time_by_axis_1e18_per_ohm_m_s": {"best conducting": {"300 K": [0.0017, 0.017, 0.17, 1.5], "600 K": [0.001, 0.01, 0.1, 0.91], "900 K": [0.00074, 0.0074, 0.073, 0.69]}, "second": {"300 K": [0.001, 0.01, 0.1, 0.94], "600 K": [0.00064, 0.0064, 0.064, 0.6], "900 K": [0.0005, 0.005, 0.05, 0.48]}, "third": {"300 K": [0.00043, 0.0043, 0.042, 0.39], "600 K": [0.00035, 0.0035, 0.035, 0.34], "900 K": [0.00038, 0.0038, 0.038, 0.37]}}, "fermi_level_below_the_valence_band_top_eV": {"300 K": [-0.19, -0.13, -0.07, -0.01], "600 K": [-0.43, -0.31, -0.19, -0.06], "900 K": [-0.67, -0.49, -0.31, -0.12]}, "conductivity_mass_in_electron_masses": {"300 K": [27, 27, 27, 30], "600 K": [42, 42, 42, 46], "900 K": [52, 52, 53, 55]}, "seebeck_mass_in_electron_masses": {"300 K": [9.2, 9.2, 9.1, 8.2], "600 K": [6.3, 6.3, 6.2, 5.8], "900 K": [5.7, 5.7, 5.7, 5.6]}, "highest_power_factor_over_relaxation_time_1e10_W_per_m_K2_s": {"300 K": 3.2, "600 K": 3.1, "900 K": 3.6}, "doping_at_that_power_factor_per_cm3": {"300 K": 9e+20, "600 K": 1e+21, "900 K": 1e+21}, "seebeck_coefficient_at_that_power_factor_microvolt_per_K": {"300 K": 196, "600 K": 223, "900 K": 266}, "gap_of_these_bands_eV": 6.41}, "structure": {"cell": {"a": 6.593, "b": 7.843, "c": 8.425, "alpha": 108.71, "beta": 98.05, "gamma": 105.1}, "sites": [["Na", "2i", 0.129, 0.3133, 0.1612], ["Na", "2i", 0.3168, 0.5429, 0.6502], ["H", "2i", 0.0062, 0.8437, 0.2143], ["H", "2i", 0.0703, 0.7697, 0.5797], ["H", "2i", 0.1395, 0.1671, 0.4131], ["H", "2i", 0.1533, 0.469, 0.8915], ["H", "2i", 0.2488, 0.1908, 0.8454], ["H", "2i", 0.2821, 0.9181, 0.4399], ["H", "2i", 0.2912, 0.6869, 0.9879], ["H", "2i", 0.3846, 0.6795, 0.4051], ["H", "2i", 0.422, 0.139, 0.0422], ["H", "2i", 0.4586, 0.68, 0.2385], ["Si", "2i", 0.4699, 0.0359, 0.2667], ["O", "2i", 0.0868, 0.2745, 0.4215], ["O", "2i", 0.1286, 0.2398, 0.8729], ["O", "2i", 0.1722, 0.5959, 0.8868], ["O", "2i", 0.2598, 0.9761, 0.3511], ["O", "2i", 0.3254, 0.8167, 0.5766], ["O", "2i", 0.3847, 0.1541, 0.1551], ["O", "2i", 0.4198, 0.5964, 0.3032], ["O", "2i", 0.4876, 0.1483, 0.857]], "relaxed_in": "r²SCAN+rVV10", "starting_structure": "a calculated one from the Materials Project"}, "ground_state": {"method": "r²SCAN+rVV10", "program": "dft", "energy_above_hull_meV_per_atom": 3, "magnetic_order": "none"}, "notes_on_the_results": {"notes": ["The holes are so heavy that they may hop rather than move in bands, which the calculation assumes.", "The bands are r²SCAN's, corrected by a fit to HSE06's own levels at 37 k-points. Near the edges the fit misses a point that is left out of it by about 1 meV, on average.", "The bands have a gap of 6.41 eV, against a gap of 5.25 eV in r²SCAN with spin–orbit coupling.", "Within 0.3 eV of their top, the valence bands have maxima at the zone-boundary point k = (0.5, −0.5, 0) (one valley), at the zone-boundary point k = (0.5, 0, −0.5) (one valley, 0.04 eV lower), at the zone-boundary point k = (0.5, 0, −0.5) (one valley, 0.17 eV lower) and at the zone-boundary point k = (0.5, 0, −0.5) (one valley, 0.24 eV lower). Here k is in the reciprocal axes of the conventional cell. Valleys with a barrier of under 15 meV between them count as one.", "The highest power factor is sought among the dopings of 10¹⁷ to 10²¹ per cm³ that give the coefficient the carriers' own sign, and leave the Fermi level within 0.5 eV of the gap. At 600 and 900 K it is still rising at one of those limits."]}, "run_times": {"this_property": ["r²SCAN single point, 2 runs (42 atoms): 7 s (36 k-points) and 17 s (120 k-points) on 16 vCPUs (AMD EPYC).", "r²SCAN single point with band energies, 2 runs (42 atoms, 36 k-points): 11 s (bands at 30 k-points) and 21 s (bands at 145 k-points) on 16 vCPUs (AMD EPYC).", "r²SCAN+SOC single point with band energies, 5 runs (42 atoms, 36 k-points): from 23 s (bands at 7 k-points) to 56 s (bands at 55 k-points) on 16 vCPUs (AMD EPYC), summing to 3.5 min.", "Gaussian-process model of a hybrid's correction to the bands, 3 runs: 1 to 2 s each on 4 vCPUs (Intel Xeon), summing to 4 s.", "HSE06+SOC single point with band energies, 3 runs (42 atoms, 12 k-points, light settings): from 61 s (bands at 9 k-points) to 77 s (bands at 12 k-points) on 32 vCPUs (AMD EPYC), summing to 3.4 min.", "BoltzTraP2, band interpolation and Boltzmann transport (42 atoms, 13 bands, 139 irreducible k-points): 8 s on 4 vCPUs (Intel Xeon).", "BoltzTraP2, band interpolation and search for valleys (42 atoms, 13 bands, 139 irreducible k-points): 4 s on 4 vCPUs (Intel Xeon).", "Together these used 3.0 vCPU-hours."]}}